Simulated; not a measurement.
{"material": "amorphous Hf₀.₈Mg₀.₂O₁.₁N₀.₄₇ on Si", "family": "amorphous insulators on silicon, germanium and other cubic channels", "design": {"channel": "Si", "host": "Hf", "guest": "Mg", "share": 0.2, "nitrogen": 0.3}, "what": "one periodic stack of amorphous Hf₀.₈Mg₀.₂O₁.₁N₀.₄₇ and Si(001), with two interfaces", "formula": "Hf37Mg9N26O60Si88", "method": "A stack is periodic, with two abrupt interfaces on Si(001), and has no native oxide, interlayer, hydrogen or fixed charge. The insulator has just enough extra anions to take the electrons of the faces' cut bonds. The insulator was melted and quenched between the faces by the learned potential PET-MAD, with every mass set to 25 u, under restraints that keep the channel whole, its back bonds free of anions, the anions apart and the film unpolarised. Then r²SCAN relaxed it for up to about eight steps at one k-point, with the channel's inner planes held, and lined up the two sides by the potentials at their atoms. The insulator's edges are medians over 6 cells of the glass alone, which PET-MAD quenched and r²SCAN relaxed. They are from PBE0 with 1/ε∞ of exact exchange, in one snapshot of PET-MAD's zero-point and 300 K vibrations. The channel's edges are HSE06's at r²SCAN's lattice, with the valence edge raised as spin–orbit coupling raises r²SCAN's. The code is our DFT code, but for the channel's lattice and spin–orbit shift and the glass's ε∞, which are VASP's.", "check_against_measurements": {"summary": "This method failed its check, against internal photoemission from one group on 12 channels and photoemission from seven groups on silicon. Between channels, a change in the insulator's conduction edge over the channel's valence edge was 0.68 eV off (root mean square), where 0.5 was allowed and predicting no change gives 0.70. A change of insulator was 0.69 eV off for electrons, against 0.64, and 0.87 for holes, against 0.92. Without silica, both were about twice as far off as predicting no change. Against internal photoemission, the conduction edges of insulators other than silica lay 0.5 eV too low on silicon, on average, and 0.5 eV too high on germanium. Barriers for holes were 0.7 eV too high on average, and Al₂O₃'s and HfO₂'s on silicon 0.9 to 2.3 eV too high. Nine of the alloy channels weren't compared, SiGe among them. The channel's gap, which the barrier for electrons subtracts, is unchecked, as are the density, the permittivity and the bonds.", "properties": {}}, "caveats": ["The potential feels no long-range field, and it sets where the ions near the interface end up, and so the interface's dipole. Melting eight pairs again in r²SCAN moved their mean barriers by up to 0.7 eV, and the standard errors leave that out.", "A stack has a gap if r²SCAN gives it over 0.3 eV at its one k-point. The others are averaged in, and the mean is unsound if they are the majority.", "By our own rule, a cell is partly crystallised if its cations' strongest Bragg peak is over half a perfect crystal's. Glassy ones have 0.15 to 0.4 of it, and some lie between.", "The hybrid's gaps of these glasses can miss those of real films by about 2 eV either way. Silica's is 9.9 eV against a measured 8.9 (Afanas'ev and Stesmans, 2000)."], "against_photoemission": "This very pair wasn't compared. In the check's HfO₂ on Si, the insulator's conduction edge over the channel's valence edge is 0.65 eV below the median of 3 series of measurements (whose values span 0.1 eV), and the barrier for holes is 1.12 eV above the median of 6 series of measurements (whose values span 0.6 eV). In the check's Hf₀.₉Si₀.₁O₂ on Si, the insulator's conduction edge over the channel's valence edge is 0.25 eV below one group's measured value, and the barrier for holes is 0.63 eV above one group's measured value. Nitrogen moves the valence edge, and this design may miss by another amount.", "this_stack": {"electron_barrier_ev": 1.39, "hole_barrier_ev": 1.984, "r2scan_gap_at_one_k_point_ev": 0.981}, "mean_of_all_stacks": {"electron_barrier_ev": 1.216, "hole_barrier_ev": 2.153, "percent_with_a_gap": 80.0}, "partly_crystallised": false, "strongest_bragg_peak_of_the_cations": 0.224, "mean_atom_of_the_channel_faces": {"bonds_to_insulator_anions": 2.062, "bonds_to_insulator_cations": 0.125, "bonds_along_the_face": 0.0, "share_with_under_four_bonds": 0.062}, "largest_force_left_ev_angstrom": 0.203, "quench_ps": 13.8, "structure_from_learned_potential": {"lattice_angstrom": [[10.88, 0.0, 0.0], [0.0, 10.88, 0.0], [0.0, 0.0, 30.158]], "sites_fractional": [["Si", 0.9657, 0.9786, 0.4458], ["Si", 0.2712, 0.2762, 0.4547], ["Si", 0.0138, 0.5005, 0.4465], ["Si", 0.2916, 0.7848, 0.4601], ["Si", 0.5001, 0.9976, 0.4538], ["Si", 0.7051, 0.1927, 0.4621], ["Si", 0.4947, 0.4814, 0.455], ["Si", 0.7701, 0.7649, 0.4558], ["Si", 0.1275, 0.3646, 0.4038], ["Si", 0.377, 0.1284, 0.4093], ["Si", 0.1332, 0.876, 0.411], ["Si", 0.3831, 0.6304, 0.4117], ["Si", 0.626, 0.36, 0.4111], ["Si", 0.8552, 0.1219, 0.4059], ["Si", 0.6238, 0.8683, 0.4089], ["Si", 0.8699, 0.6204, 0.4074], ["Si", 0.9933, 0.2441, 0.3613], ["Si", 0.2505, 0.0027, 0.363], ["Si", 0.0032, 0.7491, 0.3636], ["Si", 0.2528, 0.5039, 0.3631], ["Si", 0.4997, 0.249, 0.3618], ["Si", 0.7421, 0.9935, 0.3604], ["Si", 0.5007, 0.7483, 0.362], ["Si", 0.7461, 0.4935, 0.3629], ["Si", 0.125, 0.125, 0.3157], ["Si", 0.375, 0.375, 0.3157], ["Si", 0.125, 0.625, 0.3157], ["Si", 0.375, 0.875, 0.3157], ["Si", 0.625, 0.125, 0.3157], ["Si", 0.875, 0.375, 0.3157], ["Si", 0.625, 0.625, 0.3157], ["Si", 0.875, 0.875, 0.3157], ["Si", 0.0, 0.0, 0.2706], ["Si", 0.25, 0.25, 0.2706], ["Si", 0.0, 0.5, 0.2706], ["Si", 0.25, 0.75, 0.2706], ["Si", 0.5, 0.0, 0.2706], ["Si", 0.75, 0.25, 0.2706], ["Si", 0.5, 0.5, 0.2706], ["Si", 0.75, 0.75, 0.2706], ["Si", 0.125, 0.375, 0.2255], ["Si", 0.375, 0.125, 0.2255], ["Si", 0.125, 0.875, 0.2255], ["Si", 0.375, 0.625, 0.2255], ["Si", 0.625, 0.375, 0.2255], ["Si", 0.875, 0.125, 0.2255], ["Si", 0.625, 0.875, 0.2255], ["Si", 0.875, 0.625, 0.2255], ["Si", 0.0, 0.25, 0.1804], ["Si", 0.25, 0.0, 0.1804], ["Si", 0.0, 0.75, 0.1804], ["Si", 0.25, 0.5, 0.1804], ["Si", 0.5, 0.25, 0.1804], ["Si", 0.75, 0.0, 0.1804], ["Si", 0.5, 0.75, 0.1804], ["Si", 0.75, 0.5, 0.1804], ["Si", 0.125, 0.125, 0.1353], ["Si", 0.375, 0.375, 0.1353], ["Si", 0.125, 0.625, 0.1353], ["Si", 0.375, 0.875, 0.1353], ["Si", 0.625, 0.125, 0.1353], ["Si", 0.875, 0.375, 0.1353], ["Si", 0.625, 0.625, 0.1353], ["Si", 0.875, 0.875, 0.1353], ["Si", 0.001, 0.0005, 0.0877], ["Si", 0.2486, 0.2489, 0.0897], ["Si", 0.9965, 0.5033, 0.0931], ["Si", 0.2467, 0.7534, 0.092], ["Si", 0.5018, 0.9956, 0.0873], ["Si", 0.752, 0.2543, 0.0894], ["Si", 0.5039, 0.4995, 0.0876], ["Si", 0.7496, 0.7508, 0.0875], ["Si", 0.1198, 0.3821, 0.0493], ["Si", 0.3669, 0.1193, 0.0435], ["Si", 0.1394, 0.8825, 0.0447], ["Si", 0.3722, 0.6321, 0.0467], ["Si", 0.6376, 0.38, 0.0403], ["Si", 0.8813, 0.1389, 0.0426], ["Si", 0.6338, 0.8757, 0.0378], ["Si", 0.8793, 0.6215, 0.0449], ["Si", 0.9993, 0.2792, 0.9971], ["Si", 0.2949, 0.0027, 0.9792], ["Si", 0.0218, 0.7382, 0.0053], ["Si", 0.2232, 0.5253, 0.0068], ["Si", 0.5146, 0.233, 0.0042], ["Si", 0.7378, 0.0453, 0.9953], ["Si", 0.4778, 0.7617, 0.9977], ["Si", 0.7867, 0.4908, 0.9915], ["N", 0.9651, 0.178, 0.6532], ["O", 0.452, 0.2994, 0.9623], ["Hf", 0.5312, 0.9497, 0.9227], ["O", 0.5585, 0.4172, 0.684], ["Hf", 0.1269, 0.5884, 0.5262], ["Hf", 0.6695, 0.4652, 0.8321], ["O", 0.9901, 0.622, 0.8998], ["O", 0.604, 0.1178, 0.9835], ["N", 0.45, 0.0155, 0.5802], ["O", 0.0469, 0.5545, 0.5936], ["Hf", 0.8043, 0.8802, 0.6431], ["Hf", 0.5459, 0.0505, 0.813], ["N", 0.8662, 0.9944, 0.693], ["Hf", 0.3662, 0.7224, 0.857], ["Hf", 0.8971, 0.4135, 0.7215], ["O", 0.2106, 0.1949, 0.7168], ["Hf", 0.2108, 0.3792, 0.716], ["Mg", 0.5796, 0.5671, 0.9173], ["O", 0.9821, 0.5457, 0.7685], ["Hf", 0.0278, 0.1006, 0.7088], ["N", 0.751, 0.362, 0.7712], ["Mg", 0.3237, 0.8679, 0.5513], ["Hf", 0.2935, 0.1583, 0.5589], ["N", 0.0923, 0.4155, 0.87], ["Mg", 0.6549, 0.765, 0.8302], ["Mg", 0.2748, 0.2769, 0.945], ["N", 0.5255, 0.6275, 0.8406], ["N", 0.598, 0.0899, 0.4883], ["O", 0.197, 0.7779, 0.6194], ["Hf", 0.499, 0.8226, 0.7276], ["Hf", 0.4295, 0.5526, 0.7845], ["O", 0.3349, 0.2678, 0.8817], ["O", 0.4909, 0.6314, 0.728], ["N", 0.517, 0.3956, 0.7938], ["O", 0.1225, 0.7314, 0.719], ["O", 0.3238, 0.7218, 0.7937], ["O", 0.6853, 0.7709, 0.6026], ["Mg", 0.1693, 0.637, 0.7732], ["Hf", 0.7801, 0.1564, 0.6571], ["O", 0.2198, 0.7377, 0.9047], ["O", 0.9912, 0.2065, 0.5652], ["O", 0.1127, 0.9909, 0.7635], ["Hf", 0.2819, 0.0827, 0.7656], ["N", 0.5868, 0.8875, 0.7827], ["Hf", 0.5357, 0.8772, 0.6191], ["O", 0.9645, 0.2368, 0.7531], ["O", 0.3465, 0.9323, 0.7231], ["O", 0.1958, 0.0038, 0.565], ["O", 0.9564, 0.7944, 0.9599], ["O", 0.3528, 0.0769, 0.9356], ["N", 0.7816, 0.6317, 0.8488], ["N", 0.8482, 0.3869, 0.8521], ["O", 0.8854, 0.3787, 0.9711], ["O", 0.393, 0.9003, 0.4784], ["O", 0.3745, 0.3871, 0.47], ["Hf", 0.609, 0.6513, 0.5535], ["Hf", 0.8255, 0.729, 0.9064], ["Hf", 0.7737, 0.4453, 0.5076], ["O", 0.79, 0.3462, 0.6717], ["Mg", 0.5078, 0.2637, 0.9018], ["O", 0.6665, 0.2521, 0.6066], ["Hf", 0.0276, 0.7397, 0.6053], ["O", 0.8092, 0.5712, 0.7099], ["Hf", 0.2462, 0.3653, 0.8347], ["N", 0.0837, 0.2458, 0.9521], ["O", 0.121, 0.6277, 0.9844], ["N", 0.7481, 0.0765, 0.8095], ["O", 0.4707, 0.7646, 0.5683], ["N", 0.9415, 0.9196, 0.5959], ["O", 0.6038, 0.4073, 0.8892], ["Hf", 0.1642, 0.5596, 0.9111], ["O", 0.2564, 0.7349, 0.5106], ["O", 0.2077, 0.2032, 0.8094], ["Hf", 0.154, 0.4199, 0.62], ["O", 0.7498, 0.5017, 0.5706], ["O", 0.9258, 0.1565, 0.8688], ["N", 0.0582, 0.4212, 0.6836], ["O", 0.1343, 0.9909, 0.6656], ["N", 0.8728, 0.8722, 0.4687], ["Hf", 0.0897, 0.8675, 0.9115], ["O", 0.3662, 0.0217, 0.82], ["Hf", 0.0531, 0.0718, 0.6068], ["N", 0.2552, 0.4692, 0.7739], ["Hf", 0.5944, 0.3043, 0.7408], ["O", 0.5036, 0.6953, 0.9509], ["N", 0.9225, 0.8778, 0.8734], ["O", 0.7461, 0.5808, 0.9497], ["Mg", 0.4074, 0.4229, 0.5368], ["N", 0.2033, 0.2332, 0.5034], ["O", 0.5787, 0.0959, 0.8821], ["Hf", 0.5854, 0.1278, 0.5598], ["O", 0.3012, 0.5409, 0.8657], ["N", 0.5581, 0.5109, 0.5069], ["O", 0.6868, 0.1491, 0.7151], ["O", 0.6885, 0.0207, 0.6134], ["O", 0.0725, 0.7132, 0.8201], ["N", 0.6344, 0.8777, 0.6879], ["Hf", 0.2265, 0.8409, 0.6812], ["N", 0.2967, 0.4636, 0.6625], ["Hf", 0.9485, 0.5472, 0.8373], ["Hf", 0.4457, 0.564, 0.6655], ["Mg", 0.9465, 0.8986, 0.5284], ["O", 0.2504, 0.4818, 0.5601], ["O", 0.7217, 0.7028, 0.5032], ["O", 0.537, 0.5395, 0.6081], ["Mg", 0.2731, 0.0889, 0.8697], ["O", 0.2042, 0.2393, 0.6069], ["O", 0.1443, 0.9622, 0.8596], ["O", 0.0226, 0.736, 0.5393], ["O", 0.41, 0.7678, 0.6617], ["Hf", 0.929, 0.6974, 0.7267], ["N", 0.7813, 0.2641, 0.5053], ["O", 0.4556, 0.2582, 0.555], ["O", 0.0027, 0.0538, 0.4923], ["O", 0.1599, 0.9671, 0.9593], ["N", 0.8721, 0.8344, 0.7681], ["O", 0.2573, 0.4626, 0.9583], ["Hf", 0.854, 0.2355, 0.8066], ["O", 0.4797, 0.1562, 0.7631], ["O", 0.1286, 0.5911, 0.4603], ["N", 0.6814, 0.8572, 0.8966], ["O", 0.4287, 0.8797, 0.8799], ["O", 0.9186, 0.7393, 0.6603], ["N", 0.9685, 0.4489, 0.4999], ["Hf", 0.6781, 0.4194, 0.627], ["Hf", 0.7946, 0.0137, 0.8791], ["Hf", 0.7448, 0.9652, 0.7448], ["O", 0.4037, 0.8898, 0.9783], ["Hf", 0.9645, 0.3079, 0.9025], ["O", 0.7971, 0.0441, 0.9458], ["Hf", 0.0047, 0.2391, 0.5052], ["Hf", 0.0194, 0.882, 0.811]]}, "structure_after_r2scan": {"lattice_angstrom": [[10.88, 0.0, 0.0], [0.0, 10.88, 0.0], [0.0, 0.0, 30.158]], "sites_fractional": [["Si", 0.9669, 0.975, 0.4439], ["Si", 0.2745, 0.2789, 0.4538], ["Si", 0.0026, 0.4864, 0.449], ["Si", 0.2897, 0.7886, 0.4561], ["Si", 0.495, 0.9965, 0.4486], ["Si", 0.6929, 0.1856, 0.4647], ["Si", 0.4941, 0.4834, 0.4543], ["Si", 0.7658, 0.7671, 0.4544], ["Si", 0.1275, 0.3679, 0.4036], ["Si", 0.374, 0.1308, 0.407], ["Si", 0.131, 0.8757, 0.4083], ["Si", 0.3828, 0.6308, 0.4109], ["Si", 0.6268, 0.3615, 0.4113], ["Si", 0.8546, 0.1247, 0.4081], ["Si", 0.6231, 0.8679, 0.4065], ["Si", 0.8733, 0.6212, 0.409], ["Si", 0.9935, 0.2447, 0.3615], ["Si", 0.2499, 0.0028, 0.3615], ["Si", 0.0018, 0.7474, 0.3628], ["Si", 0.2529, 0.5046, 0.3625], ["Si", 0.5005, 0.2498, 0.3611], ["Si", 0.7438, 0.9958, 0.3604], ["Si", 0.4999, 0.7479, 0.3606], ["Si", 0.7491, 0.4949, 0.3634], ["Si", 0.125, 0.125, 0.3157], ["Si", 0.375, 0.375, 0.3157], ["Si", 0.125, 0.625, 0.3157], ["Si", 0.375, 0.875, 0.3157], ["Si", 0.625, 0.125, 0.3157], ["Si", 0.875, 0.375, 0.3157], ["Si", 0.625, 0.625, 0.3157], ["Si", 0.875, 0.875, 0.3157], ["Si", 0.0, 0.0, 0.2706], ["Si", 0.25, 0.25, 0.2706], ["Si", 0.0, 0.5, 0.2706], ["Si", 0.25, 0.75, 0.2706], ["Si", 0.5, 0.0, 0.2706], ["Si", 0.75, 0.25, 0.2706], ["Si", 0.5, 0.5, 0.2706], ["Si", 0.75, 0.75, 0.2706], ["Si", 0.125, 0.375, 0.2255], ["Si", 0.375, 0.125, 0.2255], ["Si", 0.125, 0.875, 0.2255], ["Si", 0.375, 0.625, 0.2255], ["Si", 0.625, 0.375, 0.2255], ["Si", 0.875, 0.125, 0.2255], ["Si", 0.625, 0.875, 0.2255], ["Si", 0.875, 0.625, 0.2255], ["Si", 0.0, 0.25, 0.1804], ["Si", 0.25, 0.0, 0.1804], ["Si", 0.0, 0.75, 0.1804], ["Si", 0.25, 0.5, 0.1804], ["Si", 0.5, 0.25, 0.1804], ["Si", 0.75, 0.0, 0.1804], ["Si", 0.5, 0.75, 0.1804], ["Si", 0.75, 0.5, 0.1804], ["Si", 0.125, 0.125, 0.1353], ["Si", 0.375, 0.375, 0.1353], ["Si", 0.125, 0.625, 0.1353], ["Si", 0.375, 0.875, 0.1353], ["Si", 0.625, 0.125, 0.1353], ["Si", 0.875, 0.375, 0.1353], ["Si", 0.625, 0.625, 0.1353], ["Si", 0.875, 0.875, 0.1353], ["Si", 0.0028, 0.0001, 0.0871], ["Si", 0.2489, 0.249, 0.0902], ["Si", 0.9965, 0.5031, 0.0934], ["Si", 0.2465, 0.7541, 0.0913], ["Si", 0.5008, 0.9964, 0.0866], ["Si", 0.7521, 0.2548, 0.0892], ["Si", 0.5041, 0.4995, 0.0874], ["Si", 0.7484, 0.7515, 0.0873], ["Si", 0.1179, 0.3797, 0.0497], ["Si", 0.3678, 0.124, 0.0434], ["Si", 0.1416, 0.8839, 0.0422], ["Si", 0.3721, 0.6308, 0.0459], ["Si", 0.638, 0.3814, 0.0396], ["Si", 0.8816, 0.1395, 0.0421], ["Si", 0.6309, 0.8731, 0.0357], ["Si", 0.8798, 0.6233, 0.0456], ["Si", 0.9964, 0.283, 0.9959], ["Si", 0.2829, 0.996, 0.9833], ["Si", 0.0197, 0.739, 0.0049], ["Si", 0.22, 0.5238, 0.0074], ["Si", 0.5127, 0.2371, 0.0032], ["Si", 0.735, 0.0473, 0.9956], ["Si", 0.4718, 0.7589, 0.9942], ["Si", 0.7876, 0.494, 0.9924], ["N", 0.9628, 0.1895, 0.6481], ["O", 0.4537, 0.3052, 0.9606], ["Hf", 0.5305, 0.9683, 0.9258], ["O", 0.5559, 0.432, 0.6864], ["Hf", 0.1547, 0.6063, 0.5346], ["Hf", 0.67, 0.4759, 0.8326], ["O", 0.0048, 0.6507, 0.897], ["O", 0.5982, 0.1166, 0.9829], ["N", 0.4488, 0.0211, 0.5775], ["O", 0.0524, 0.5501, 0.5952], ["Hf", 0.7998, 0.8932, 0.6424], ["Hf", 0.5339, 0.0569, 0.8139], ["N", 0.8593, 0.0119, 0.6911], ["Hf", 0.3899, 0.7304, 0.8668], ["Hf", 0.8893, 0.4281, 0.7226], ["O", 0.2071, 0.1995, 0.7085], ["Hf", 0.2047, 0.3852, 0.7256], ["Mg", 0.5793, 0.558, 0.9206], ["O", 0.9715, 0.5527, 0.7699], ["Hf", 0.0279, 0.1194, 0.7047], ["N", 0.7423, 0.3738, 0.772], ["Mg", 0.3358, 0.8849, 0.5445], ["Hf", 0.2991, 0.1604, 0.5607], ["N", 0.0979, 0.4283, 0.8697], ["Mg", 0.6696, 0.7769, 0.8251], ["Mg", 0.2729, 0.2709, 0.9449], ["N", 0.5406, 0.637, 0.8414], ["N", 0.5835, 0.0816, 0.4845], ["O", 0.1819, 0.7675, 0.6202], ["Hf", 0.4921, 0.8401, 0.7251], ["Hf", 0.4305, 0.5755, 0.7868], ["O", 0.3256, 0.2608, 0.8796], ["O", 0.4804, 0.6508, 0.7279], ["N", 0.5057, 0.4086, 0.795], ["O", 0.1215, 0.748, 0.7198], ["O", 0.3307, 0.74, 0.8056], ["O", 0.6831, 0.7786, 0.6021], ["Mg", 0.1825, 0.6749, 0.776], ["Hf", 0.7768, 0.1716, 0.6547], ["O", 0.2298, 0.7415, 0.9061], ["O", 0.9894, 0.2001, 0.5598], ["O", 0.1043, 0.0164, 0.7647], ["Hf", 0.2771, 0.0987, 0.7615], ["N", 0.5777, 0.8992, 0.7813], ["Hf", 0.5305, 0.886, 0.6164], ["O", 0.955, 0.2453, 0.7518], ["O", 0.3361, 0.9437, 0.7218], ["O", 0.1973, 0.0057, 0.564], ["O", 0.9504, 0.7966, 0.9606], ["O", 0.3487, 0.0833, 0.942], ["N", 0.7869, 0.6408, 0.8501], ["N", 0.8527, 0.3978, 0.851], ["O", 0.8861, 0.3848, 0.9709], ["O", 0.3878, 0.903, 0.4734], ["O", 0.3749, 0.3901, 0.4694], ["Hf", 0.6103, 0.6601, 0.5532], ["Hf", 0.8188, 0.7405, 0.9067], ["Hf", 0.7487, 0.4227, 0.5112], ["O", 0.7934, 0.362, 0.6697], ["Mg", 0.501, 0.2715, 0.8994], ["O", 0.6542, 0.2672, 0.6085], ["Hf", 0.0125, 0.733, 0.6075], ["O", 0.8059, 0.5878, 0.7105], ["Hf", 0.259, 0.3838, 0.8349], ["N", 0.0795, 0.25, 0.9506], ["O", 0.1189, 0.6271, 0.9842], ["N", 0.7358, 0.09, 0.8093], ["O", 0.4694, 0.7712, 0.5654], ["N", 0.9387, 0.9188, 0.5945], ["O", 0.6063, 0.4081, 0.8882], ["Hf", 0.1717, 0.5653, 0.9124], ["O", 0.2592, 0.7445, 0.508], ["O", 0.2191, 0.2628, 0.7882], ["Hf", 0.1526, 0.4154, 0.6264], ["O", 0.7441, 0.508, 0.5712], ["O", 0.9244, 0.1637, 0.8657], ["N", 0.0568, 0.4249, 0.689], ["O", 0.1267, 0.9959, 0.6634], ["N", 0.8725, 0.8713, 0.4666], ["Hf", 0.084, 0.8576, 0.9089], ["O", 0.3497, 0.0543, 0.8192], ["Hf", 0.0506, 0.0712, 0.6031], ["N", 0.2552, 0.5054, 0.7772], ["Hf", 0.5853, 0.3164, 0.742], ["O", 0.4876, 0.6935, 0.9455], ["N", 0.9123, 0.8887, 0.8731], ["O", 0.7432, 0.5835, 0.9509], ["Mg", 0.412, 0.4267, 0.5383], ["N", 0.2115, 0.2316, 0.5027], ["O", 0.5748, 0.1075, 0.8831], ["Hf", 0.5933, 0.1405, 0.5576], ["O", 0.319, 0.5445, 0.871], ["N", 0.5593, 0.5127, 0.5057], ["O", 0.6849, 0.1689, 0.7132], ["O", 0.6912, 0.0344, 0.61], ["O", 0.0566, 0.7361, 0.8141], ["N", 0.6269, 0.897, 0.6857], ["Hf", 0.2205, 0.8484, 0.6781], ["N", 0.2933, 0.4625, 0.6696], ["Hf", 0.9536, 0.56, 0.8376], ["Hf", 0.4367, 0.5706, 0.6668], ["Mg", 0.9475, 0.8918, 0.5271], ["O", 0.2641, 0.4857, 0.5669], ["O", 0.7086, 0.7206, 0.5022], ["O", 0.5289, 0.5503, 0.6093], ["Mg", 0.2828, 0.0603, 0.8785], ["O", 0.2032, 0.2408, 0.607], ["O", 0.1391, 0.9617, 0.8591], ["O", 0.0191, 0.7314, 0.5411], ["O", 0.404, 0.7807, 0.6591], ["Hf", 0.9274, 0.7109, 0.7307], ["N", 0.7288, 0.2439, 0.5165], ["O", 0.4559, 0.262, 0.5538], ["O", 0.015, 0.0426, 0.4902], ["O", 0.1601, 0.9637, 0.953], ["N", 0.8574, 0.8518, 0.7678], ["O", 0.2564, 0.4604, 0.9594], ["Hf", 0.8469, 0.2453, 0.8054], ["O", 0.48, 0.1611, 0.7613], ["O", 0.116, 0.5543, 0.4757], ["N", 0.6738, 0.8681, 0.8968], ["O", 0.4194, 0.91, 0.8807], ["O", 0.9124, 0.754, 0.6637], ["N", 0.9244, 0.4, 0.4869], ["Hf", 0.6723, 0.4335, 0.6287], ["Hf", 0.7873, 0.0256, 0.8793], ["Hf", 0.7347, 0.9857, 0.7421], ["O", 0.3996, 0.8888, 0.978], ["Hf", 0.9681, 0.3146, 0.8998], ["O", 0.7922, 0.0543, 0.9456], ["Hf", 0.0206, 0.2276, 0.5003], ["Hf", 0.007, 0.9059, 0.8106]]}, "definitions": "The barrier for holes is the channel's valence edge less the insulator's, and that for electrons is the insulator's conduction edge less the channel's. By our own rule, the glass's valence edge passes over one filled level for every 20 anions, which in oxides usually puts it 0.2 to 0.7 eV under the highest, and with nitrogen can put it further. Its conduction edge passes over up to as many empty levels that are spread over fewer than ten atoms.", "run_times": ["r²SCAN and HSE06 on the channel's crystal in our DFT code (8 atoms): 26 s on 16 vCPUs (Intel Xeon).", "melt, quench and vibrations of the glass with PET-MAD, 6 runs (103 atoms): 2,665 to 5,043 s each on 4 vCPUs (AMD EPYC).", "r²SCAN relaxation of the glass in our DFT code, 6 runs (103 atoms): 160 to 564 s each on 16 vCPUs (AMD EPYC, Intel Xeon).", "levels of the glass in our DFT code, once with HSE06 and twice with dielectric-dependent PBE0, 6 runs (103 atoms): 505 to 885 s each on 16 vCPUs (AMD EPYC, Intel Xeon).", "melt and quench of the insulator on the channel with PET-MAD, 10 runs (220 atoms): 639 to 3,434 s each on 16 vCPUs (AMD EPYC, Intel Xeon).", "r²SCAN relaxation of the stack in our DFT code, 10 runs (220 atoms): 149 to 372 s each on 16 vCPUs (AMD EPYC, Intel Xeon)."]}